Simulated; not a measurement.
{"formula": "TlInTe2", "space_group": "I4/mcm", "property": "an insulator's gap by self-consistent GW, with excitons in the screening", "method": {"name": "QSGW with the vertex, starting from the crystal as relaxed in r²SCAN+rVV10", "program": "VASP 6.6.1; our DFT code", "as_run": ["QSGW with the vertex, by VASP on top of our DFT code's G₀W₀, on the structure that r²SCAN+rVV10 relaxed in our DFT code, without spin–orbit coupling or phonons. Starting from HSE06, the levels and orbitals are iterated in both G and the screening, first plainly and then with the attraction between electrons and holes in the screening."], "by_quantity": ["band gap, least direct gap: QSGW with the vertex"], "in_general": "Quasiparticle self-consistent GW, with a vertex that adds the attraction between electrons and holes to its screening, and so removes most of plain QSGW's excess. A like method missed measured gaps by 0.3 eV on average over 101 crystals (Großmann and colleagues, 2025). Spin–orbit coupling and phonons, which both narrow gaps, are left out. Our DFT code calculates the first step and VASP the further cycles. Our own scripts extrapolate the first step in plane waves and k-points, add the cycles' change, corrected for their coarse mesh, and interpolate onto denser bands."}, "notes": ["QSGW with the vertex, by VASP on top of our DFT code's G₀W₀, on the structure that r²SCAN+rVV10 relaxed in our DFT code, without spin–orbit coupling or phonons. Starting from HSE06, the levels and orbitals are iterated in both G and the screening, first plainly and then with the attraction between electrons and holes in the screening.", "The attraction between electrons and holes makes the electrons screen more strongly, and that is what narrows the gap.", "Spin–orbit coupling on In, Te and Tl can narrow the gap by tenths of an eV or more where their p or d states form a band edge, above all a degenerate one."], "structure": {"cell": {"a": 8.525, "c": 7.22}, "sites": [["Tl", "4a", 0, 0, 0.25], ["In", "4b", 0, 0.5, 0.25], ["Te", "8h", 0.1803, 0.6803, 0]], "relaxed_in": "r²SCAN+rVV10", "starting_structure": "a measured one from the Crystallography Open Database"}, "values": {"band_gap_by_QSGW_with_the_vertex_in_eV": 1.2, "least_direct_gap_by_QSGW_with_the_vertex_in_eV": 1.41}, "notes_on_the_results": {"notes": ["Band gap by QSGW with the vertex: 1.20 eV, indirect, from the zone-boundary point k = (1, 0, 0) to a point near k = (0.5, 0.5, 0.26). The least direct gap is 1.41 eV, at a point near k = (1, 0, 0.11). Here k is in the reciprocal axes of the conventional cell.", "Between the two edge states HSE06 gives a gap of 0.94 eV, one step of GW from it gives 1.26, QSGW gives 1.39 and QSGW with the vertex gives 1.20."], "on_the_method": {"caveats": ["The vertex's step is from 4 k-points, with 38 filled bands and 65 empty ones. The numerical error is about ±0.13 eV, its largest part from the first step's extrapolations."], "uncertainty_of_the_calculation": {"band gap": "0.13 eV"}}}, "run_times": {"this_calculation": ["Our DFT code, G₀W₀@HSE06 quasiparticle energies with their ground state, 2 runs (8 atoms, 654 bands, 100 eV screening cutoff): 5.8 min (32 k-points) and 7.9 min (4×4×4 k-mesh) on 16 vCPUs (AMD EPYC).", "Our DFT code, G₀W₀@r²SCAN quasiparticle energies with their ground state, 3 runs (8 atoms, 4 k-points): from 94 s (654 bands, 100 eV screening cutoff) to 9.2 min (1,337 bands, 165 eV screening cutoff) on 4 vCPUs (Intel Xeon), summing to 14 min.", "Our DFT code, G₀W₀@r²SCAN quasiparticle energies with their ground state (8 atoms, 4 k-points, 2,571 bands, 260 eV screening cutoff): 9.8 min on 16 vCPUs (Intel Xeon)."]}}